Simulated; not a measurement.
{"formula": "ScMgPd4Ga2", "space_group": "R-3m", "property": "optical response and colour of a metal", "method": {"name": "r²SCAN", "program": "dft", "known_error": "In our tests on 21 metals, its reflectance near 633 nm missed the measured one by 4 percentage points in the median, but by 19 to 28 in copper, TiN and AuAl₂, and in an earlier test by 38 in VN."}, "notes": ["The spectrum is that of independent particles, without local fields or spin–orbit coupling. The free electrons' damping isn't calculated, but taken as 0.1 eV. The transitions between bands are smeared by 0.1 eV, and their lifetimes, which would smooth peaks and dips, are left out.", "A reflectance is a flat surface's at normal incidence, and the colour is that of its mirror reflection in daylight. They and ε are means over polarisations. The film is free-standing and has that mean ε, and the sunlight is AM1.5G. The sphere is far smaller than the wavelength, and a value for a range is a mean over photon energy.", "The lowest plasmon is taken as the first energy at which ε₁ rises through zero with an ε₂ under 2, or under 5 if that zero is sharp. The strongest peak of energy loss can lie far higher. Over 8 eV ε₁ often grazes zero, so the plasmon can be many eV wide, and another zero could have counted. Its energy hasn't been tested against measurement."], "structure": {"cell": {"a": 4.448, "c": 21.598}, "sites": [["Sc", "3a", 0, 0, 0], ["Mg", "3b", 0, 0, 0.5], ["Pd", "6c", 0, 0, 0.1253], ["Pd", "6c", 0, 0, 0.3759], ["Ga", "6c", 0, 0, 0.2495]], "relaxed_in": "r²SCAN", "starting_structure": "a calculated one from the Alexandria database"}, "values": {"unscreened_plasma_energy_of_free_electrons_eV": 5.4, "least_unscreened_plasma_energy_over_polarisations_eV": 4.74, "polarisation_of_plasmon_and_onset": "across c", "lowest_plasmon_eV": 13.11, "interband_onset_eV": null, "reflectance_percent": {"450 nm": 42, "550 nm": 47, "633 nm": 46, "650 nm": 47}, "permittivity_at_633_nm": {"ε1": -0.48, "ε2": 11}, "interband_ε2": {"0.5 eV": 99, "0.75 eV": 38, "1 eV": 22, "1.25 eV": 11, "1.5 eV": 8.1, "2 eV": 11, "3 eV": 9.6, "5 eV": 8.8}, "plasmonic_quality_−ε1/ε2_at_633_nm": 0.05, "colour_CIELAB": {"L*": 74, "a*": -2, "b*": 5, "C*": 5}, "sunlight_absorbed_by_an_opaque_piece_percent": 37, "daylight_through_a_10_nm_film_percent": 36, "width_of_hyperbolic_range_eV": 0.0, "absorption_of_a_small_sphere_in_water_um2_per_um3": {"400 to 700 nm": 23, "700 to 1350 nm": 7.0}, "mean_interband_ε2_from_800_to_2500_nm": 28}, "ground_state": {"method": "r²SCAN", "program": "dft", "energy_above_hull_meV_per_atom": 7, "magnetic_order": "none"}, "notes_on_the_results": {"notes": ["The free electrons' plasma energy is 5.40 eV (5.7 across c and 4.7 along c). The plasmon is given for light polarised across c, where the crystal conducts best. That polarisation's ε₁ first rises through zero at 2.47 eV, but with an ε₂ of 9.7 that is too damped to count as a plasmon. The lowest zero that is sharp, or has little loss, is the plasmon at 13.11 eV.", "Up to 8 eV, the mean ε₂ of the transitions between bands has a local peak of 12 at 2.2 eV. For light polarised across c, the ε₂ of the transitions between bands is already over 1 at 0.3 eV, the lowest energy that is looked at, so no onset is given. A clear window, in which it stays under 1 just above the plasmon, is looked for only where the plasmon lies under 5 eV.", "At 633 nm, by axis, ε is −2.3 + 8.3i across c and 3.2 + 15i along c.", "The absorption of a small sphere of it in water has no strong, clear peak between 0.5 and 5 eV, but rises to 55 μm² per μm³ by 5 eV. The sphere's plasmon needs ε₁ near −3.5 and a small ε₂.", "From 2.47 eV to 2.95 eV, ε₁ is negative for one polarisation and positive for another, and that is the widest of several such stretches. But to count as hyperbolic it has to be larger in size than ε₂ in both, and no such range is 0.05 eV wide. Within that stretch it comes nearest at 2.85 eV, where ε is 1.2 + 9.5i across c and −1.2 + 8.7i along c."]}, "run_times": {"this_property": ["r²SCAN single point with independent-particle optics (8 atoms, 500 k-points, 124 bands, k·p interpolation between the k-points): 73 s on 4 vCPUs (AMD EPYC)."]}}